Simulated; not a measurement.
{"series": "The ions of BMeₙ, in the gas", "what_changes": "the number of Me ligands, n", "about": "These values are gathered from the members' own records, and the series may have further members that aren't given here. A pair of members is compared in the methods that have both. The methods disagree on it if two put it in opposite orders, each by more than any stated margin, and it's otherwise too close to tell if one is within that margin. Signs are counted likewise. A percentage is null where the mean size is within the margin. Agreement between methods doesn't show that they're right.", "quantities": [{"quantity": "the vertical ionisation energy, in eV", "methods_and_checks": ["Single points in PySCF, in a triple-zeta basis with diffuse functions (quadruple zeta for CCSD(T)), on ωB97X-D3(BJ) structures, with a shared spin–orbit shift and, unless the value is vertical, zero-point energy. A member may never have been made. The check that follows covers only the members that are marked as within it. On 58 measured vertical ionisation energies of main-group molecules (all closed-shell, and mostly halides, hydrides and organics), ωB97M-V is off by a mean of 0.14 eV (1.3%), which passes the limit of 3% that was set beforehand, as do its trends."], "members": [{"member": "BMe", "note": "It's within the check.", "ωB97M-V": 8.85, "PBE0-D3(BJ)": 8.6, "r²SCAN-D4": 8.42, "B2GP-PLYP-D3(BJ)": 8.67, "CCSD(T)": 8.91}, {"member": "BMe2", "ωB97M-V": 7.14, "PBE0-D3(BJ)": 7.35, "r²SCAN-D4": 7.39, "B2GP-PLYP-D3(BJ)": 7.27, "CCSD(T)": 7.3}, {"member": "BMe3", "note": "It's within the check.", "ωB97M-V": 10.82, "PBE0-D3(BJ)": 10.58, "r²SCAN-D4": 10.39, "B2GP-PLYP-D3(BJ)": 10.84, "CCSD(T)": 11.01}], "agreement": {"margin": 0.05, "all methods": {"on_each_member's_sign": {"agree": 3, "disagree": 0}, "on_each_pair's_order": {"agree": 3, "disagree": 0}}, "PBE0-D3(BJ) against ωB97M-V": {"on_each_member's_sign": {"agree": 3, "disagree": 0}, "on_each_pair's_order": {"agree": 3, "disagree": 0}, "mean_difference": -0.0933, "mean_absolute_difference_as_percent_of_the_mean_size": 2.6, "mean_absolute_difference_in_changes_between_members_as_percent_of_their_mean_size": 12.5}, "r²SCAN-D4 against ωB97M-V": {"on_each_member's_sign": {"agree": 3, "disagree": 0}, "on_each_pair's_order": {"agree": 3, "disagree": 0}, "mean_difference": -0.203, "mean_absolute_difference_as_percent_of_the_mean_size": 4.1, "mean_absolute_difference_in_changes_between_members_as_percent_of_their_mean_size": 18.5}, "B2GP-PLYP-D3(BJ) against ωB97M-V": {"on_each_member's_sign": {"agree": 3, "disagree": 0}, "on_each_pair's_order": {"agree": 3, "disagree": 0}, "mean_difference": -0.01, "mean_absolute_difference_as_percent_of_the_mean_size": 1.2, "mean_absolute_difference_in_changes_between_members_as_percent_of_their_mean_size": 8.4}, "CCSD(T) against ωB97M-V": {"on_each_member's_sign": {"agree": 3, "disagree": 0}, "on_each_pair's_order": {"agree": 3, "disagree": 0}, "mean_difference": 0.137, "mean_absolute_difference_as_percent_of_the_mean_size": 1.5, "mean_absolute_difference_in_changes_between_members_as_percent_of_their_mean_size": 3.5}}}, {"quantity": "the adiabatic ionisation energy, in eV", "methods_and_checks": ["Single points in PySCF, in a triple-zeta basis with diffuse functions (quadruple zeta for CCSD(T)), on ωB97X-D3(BJ) structures, with a shared spin–orbit shift and, unless the value is vertical, zero-point energy. A member may never have been made. Each ion has the lowest form that any start reached. Other isomers weren't searched for, and may lie lower. The check that follows covers only the members that are marked as within it. On 34 measured adiabatic ionisation energies of main-group molecules (mostly small hydrides, halides and alkyls, and none of Ga, In, Sn or Zn), ωB97M-V is off by a mean of 0.16 eV (1.6%), which passes the limit of 3% that was set beforehand, as do its trends."], "members": [{"member": "BMe", "note": "It's within the check.", "ωB97M-V": 8.79, "PBE0-D3(BJ)": 8.53, "r²SCAN-D4": 8.35, "B2GP-PLYP-D3(BJ)": 8.61, "CCSD(T)": 8.87}, {"member": "BMe2", "note": "It's within the check.", "ωB97M-V": 5.87, "PBE0-D3(BJ)": 6.08, "r²SCAN-D4": 6.11, "B2GP-PLYP-D3(BJ)": 5.99, "CCSD(T)": 6.07}, {"member": "BMe3", "note": "It's within the check.", "ωB97M-V": 9.79, "PBE0-D3(BJ)": 9.61, "r²SCAN-D4": 9.47, "B2GP-PLYP-D3(BJ)": 9.8, "CCSD(T)": 9.95}], "agreement": {"margin": 0.05, "all methods": {"on_each_member's_sign": {"agree": 3, "disagree": 0}, "on_each_pair's_order": {"agree": 3, "disagree": 0}}, "PBE0-D3(BJ) against ωB97M-V": {"on_each_member's_sign": {"agree": 3, "disagree": 0}, "on_each_pair's_order": {"agree": 3, "disagree": 0}, "mean_difference": -0.0767, "mean_absolute_difference_as_percent_of_the_mean_size": 2.7, "mean_absolute_difference_in_changes_between_members_as_percent_of_their_mean_size": 12.0}, "r²SCAN-D4 against ωB97M-V": {"on_each_member's_sign": {"agree": 3, "disagree": 0}, "on_each_pair's_order": {"agree": 3, "disagree": 0}, "mean_difference": -0.173, "mean_absolute_difference_as_percent_of_the_mean_size": 4.1, "mean_absolute_difference_in_changes_between_members_as_percent_of_their_mean_size": 17.3}, "B2GP-PLYP-D3(BJ) against ωB97M-V": {"on_each_member's_sign": {"agree": 3, "disagree": 0}, "on_each_pair's_order": {"agree": 3, "disagree": 0}, "mean_difference": -0.0167, "mean_absolute_difference_as_percent_of_the_mean_size": 1.3, "mean_absolute_difference_in_changes_between_members_as_percent_of_their_mean_size": 7.7}, "CCSD(T) against ωB97M-V": {"on_each_member's_sign": {"agree": 3, "disagree": 0}, "on_each_pair's_order": {"agree": 3, "disagree": 0}, "mean_difference": 0.147, "mean_absolute_difference_as_percent_of_the_mean_size": 1.8, "mean_absolute_difference_in_changes_between_members_as_percent_of_their_mean_size": 3.1}}}, {"quantity": "the peak of the total cross section for ionisation by electrons, in Å²", "methods_and_checks": ["The binary-encounter-Bethe (BEB) model, on PySCF's Hartree–Fock orbitals with its threshold moved to DFT's ionisation energy, or on G₀W₀'s levels from ωB97X-D3(BJ). Both have core potentials beyond Ne. On 13 measured peak cross sections of main-group molecules (etchants, CO2 and halides of Si, Ga, Ge and Sn), BEB on Hartree–Fock's levels is off by a mean of 1.54 Å² (20.6%), and it misses the limits that were set beforehand (20% in values, 50% in their differences, and 85% of those with the right sign). On those 13, BEB on G₀W₀'s levels is off by 22.7%, and misses the limits too. On 7 more (alcohols, oxides of nitrogen and C2H2), which are too few to judge, the two are off by 12.5% and 20.6%, or 16.1% and 19.5% with a rough value for SiMe4."], "members": [{"member": "BMe", "BEB on Hartree–Fock's levels": 5.25, "BEB on G₀W₀'s levels": 5.44}, {"member": "BMe2", "BEB on Hartree–Fock's levels": 8.2, "BEB on G₀W₀'s levels": 8.75}, {"member": "BMe3", "BEB on Hartree–Fock's levels": 11.1, "BEB on G₀W₀'s levels": 11.8}], "agreement": {"BEB on G₀W₀'s levels against BEB on Hartree–Fock's levels": {"on_each_member's_sign": {"agree": 3, "disagree": 0}, "on_each_pair's_order": {"agree": 3, "disagree": 0}, "mean_difference": 0.48, "mean_absolute_difference_as_percent_of_the_mean_size": 5.9, "mean_absolute_difference_in_changes_between_members_as_percent_of_their_mean_size": 8.7}}}, {"quantity": "the mean static electronic polarisability, in Å³", "methods_and_checks": ["ωB97M-V without its VV10 term, in PySCF, with all electrons in x2c-TZVPPall and diffuse functions. The polarisability is the electronic part alone, from the dipole in small static fields. The check that follows covers only the members that are marked as within it. On 16 measured polarisabilities (of hydrides, halides, three metallocenes and OsO4), ωB97M-V is off by a mean of 0.31 Å³ (3.6%), which passes the limit of 6% that was set beforehand, as do its trends."], "members": [{"member": "BMe", "ωB97M-V": 5.38}, {"member": "BMe2", "ωB97M-V": 7.07}, {"member": "BMe3", "ωB97M-V": 8.11}]}]}